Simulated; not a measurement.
{"material": "amorphous SiO₂/largely crystalline HfO₂ with an oxide layer of 75% P and 25% Ti", "family": "dipole layers between amorphous silica and largely crystalline hafnia", "design": {"dopant": "P", "codopant": "Ti", "share": 25}, "added_cations_1e14_per_cm2": {"P": 5.44, "Ti": 1.81}, "method": "Learned potentials made this structure. NEP89 quenched the two films, and PET-MAD relaxed them, and then, with every mass set to 25 u, melted the middle of the stack at 5000 K, held it at 3200 K for 4.5 ps, cooled it to 1400 K in 9 ps and then to 100 K, and relaxed it. r²SCAN at 500 eV (PAW, Γ point, dipole correction) then relaxed it for up to 12 steps, towards 0.12 eV/Å. Atoms tagged 0 stayed where the potentials put them, and those tagged 2 moved as one body. The undoped stacks' and crystalline oxides' values were calculated beforehand in the DFT code, with the same PAW files. A threshold shift is the vacuum step of a blank, which is the same stack with a layer of HfO₂, less this stack's. Each film's order is measured by the strongest Bragg peak of its outermost 12 cations, which is 1 in a perfect crystal. With only that many atoms, even a glass has a sizeable peak by chance. They are mostly atoms that are held during the melt, so either film can be less ordered nearer the layer. A cell counts only if a chain of bonds to oxygen joins the silica to the hafnia. By our own rule, a bond is within 1.25 times the sum of two covalent radii, or 3.1 Å for Ag, Cd, Hg, Tl, Pb, Bi and Po. This test wasn't applied to the blank's cells, or to those of the check against measurements. In trials with P alone, no chain of bonds joined the silica to the hafnia in 3 of 16 cells. The shift of such a cell is that of two separate faces with the oxide between them, and not of a bonded gate stack.", "check_against_measurements": "This method missed its check: for six elements, differences between mean shifts were 0.32 V off, where 0.25 was allowed and predicting no change gives 0.44. That supports a large change's direction, and not its size. The other quantities are unchecked. No measured shift was compared for P. Measured with Ti alone, in other stacks: about +0.25 V for 1 nm of its oxide (Maeng et al., Applied Physics Letters 96, 082905, 2010).", "limits": "There is no silicon channel, gate metal or fixed charge, and the layer was put at the interface by hand. The potentials have no explicit long-range electrostatics. PET-MAD's energies favour large dipoles more than r²SCAN's do, so it probably exaggerates differences between layers. The slab's free faces can set its gap. The melt's height is fixed by an assumed volume for each oxide, which the added thickness mostly repeats.", "zero_of_the_shifts": "The blank only adds HfO₂ to HfO₂, which should shift nothing, yet its vacuum step lies 0.26 ± 0.05 V from that of the stack with no layer, for an unknown cause. So the zero of these shifts is unsure by about that much, and those from the blank were mostly more negative than the measured ones.", "threshold_shift_of_all_cells_V": {"mean": -0.419, "standard_error": 0.09, "cells": 112, "mean_from_the_stack_with_no_layer": -0.178}, "r2SCAN": {"vacuum_step_hafnia_less_silica_eV": -1.436, "slab_gap_eV": 2.791, "highest_filled_state_shares": {"O": 0.95, "Si": 0.02, "Hf": 0.01, "P": 0.02, "Ti": 0.0}, "lowest_empty_state_shares": {"O": 0.2, "Si": 0.0, "Hf": 0.0, "P": 0.02, "Ti": 0.78}, "threshold_shift_V": -0.426, "largest_force_left_eV_per_angstrom": 0.053, "dopants": {"P": {"effective_coordination_number": 3.88, "oxygen_bond_angstrom": 1.535, "share_of_its_oxygens_on_Si": 0.05, "share_of_its_oxygens_on_Hf": 0.52}, "Ti": {"effective_coordination_number": 4.17, "oxygen_bond_angstrom": 1.867, "share_of_its_oxygens_on_Si": 0.33, "share_of_its_oxygens_on_Hf": 0.33}}, "strongest_Bragg_peak_of_the_outermost": {"Hf": 1.0, "Si": 0.53}, "fewest_bonds_to_cut_to_part_the_films": 6, "Si_O_Si_bridges": 45, "oxygens_on_one_Si": 6, "O_O_bonds": 0}, "structure_from_the_learned_potentials": {"cell_angstrom": [10.5, 10.5, 30.0], "elements": "O O O O Si O Si O O O O O Si O O Si Si Si O Si Si O O O Si O Si O O Si O O O Si O O O O O Si Si O O Si O O O O O Si Si O O O O O O Si Si O Si O O O Si Si O O Si O O Si O Hf Hf O O O O O O O O O O O O Hf O O Hf Hf O O O Hf Hf O O Hf O Hf Hf O Hf Hf Hf Hf O O Hf O Hf O O O O O O O O O O Hf O O O O Hf Hf Hf Hf O O O O Hf O Hf O O Hf O O O O O O O O P O O O O P O P O O O P O O O P O Ti P Ti O", "tags": "010011110010000101000110111100010010000011101100100010111111000110101101212112222211122112221222111211121121112222121111211121222112122222212111111111111111111111111111111", "positions_angstrom": [[7.958, 3.794, 7.648], [6.253, 8.514, 9.991], [5.118, 6.359, 5.348], [9.864, 5.05, 6.097], [3.006, 9.464, 9.582], [0.969, 2.6, 9.866], [3.225, 4.278, 11.303], [8.242, 0.527, 12.862], [9.252, 0.925, 7.799], [0.346, 1.408, 5.666], [4.627, 3.542, 11.594], [6.62, 9.999, 7.662], [1.799, 3.466, 8.61], [5.679, 4.941, 7.437], [5.818, 0.955, 5.489], [0.633, 7.916, 11.973], [1.825, 1.175, 6.344], [6.08, 8.716, 11.599], [1.164, 7.209, 6.555], [4.845, 2.131, 6.04], [5.746, 4.946, 5.804], [6.41, 3.604, 9.679], [6.933, 2.454, 11.872], [1.703, 10.051, 6.349], [0.989, 1.136, 10.585], [0.7, 4.468, 14.591], [7.757, 6.36, 11.857], [6.584, 5.245, 11.646], [5.318, 7.782, 7.678], [0.31, 5.913, 7.129], [3.46, 8.271, 6.003], [4.811, 8.039, 12.35], [8.858, 8.914, 8.828], [5.643, 9.071, 8.611], [3.558, 8.063, 10.17], [2.117, 8.838, 8.428], [7.311, 4.863, 5.339], [4.976, 3.59, 5.288], [1.847, 2.175, 7.632], [2.095, 8.552, 6.83], [9.441, 7.485, 9.453], [10.366, 9.207, 12.587], [7.875, 0.642, 10.115], [9.296, 1.217, 6.17], [8.505, 5.795, 13.144], [2.923, 4.046, 9.684], [4.357, 10.012, 8.929], [9.771, 6.56, 8.154], [8.478, 6.571, 10.401], [6.4, 3.652, 8.121], [5.002, 7.804, 6.078], [8.697, 2.614, 5.594], [0.24, 7.769, 10.401], [8.28, 0.032, 5.62], [10.38, 0.166, 9.961], [9.942, 0.218, 14.659], [3.355, 5.869, 11.579], [9.023, 0.02, 9.127], [7.272, 0.891, 11.601], [2.189, 8.241, 12.179], [6.719, 10.214, 6.025], [3.318, 1.574, 5.766], [5.481, 2.404, 7.55], [2.329, 3.698, 12.556], [0.402, 0.037, 13.312], [8.514, 4.124, 6.152], [2.348, 0.209, 10.399], [6.064, 8.851, 5.4], [6.169, 3.741, 11.244], [7.302, 7.884, 12.254], [1.253, 4.799, 7.861], [3.481, 7.464, 11.649], [6.286, 2.465, 22.889], [0.709, 7.673, 19.304], [7.75, 2.462, 24.281], [2.604, 1.078, 20.211], [10.379, 4.431, 20.961], [1.033, 5.965, 22.892], [1.033, 9.47, 22.888], [1.036, 2.468, 22.898], [9.008, 9.478, 22.691], [3.797, 7.719, 24.648], [7.827, 7.602, 20.444], [2.75, 4.023, 20.336], [2.163, 6.396, 19.819], [6.603, 4.211, 24.711], [3.76, 9.479, 22.692], [0.935, 0.463, 19.352], [3.902, 10.146, 15.379], [3.795, 4.217, 24.658], [5.173, 7.713, 23.182], [7.755, 5.962, 24.28], [1.89, 10.332, 13.993], [1.358, 7.718, 24.7], [9.011, 2.466, 22.699], [5.167, 0.715, 23.181], [6.151, 4.103, 18.511], [4.548, 7.786, 21.052], [3.247, 4.807, 15.355], [10.417, 0.718, 23.183], [4.99, 0.667, 21.14], [8.681, 9.347, 20.518], [3.799, 9.65, 20.536], [6.608, 7.713, 24.707], [3.951, 5.894, 20.624], [6.206, 10.124, 17.832], [7.755, 9.467, 24.277], [4.114, 2.446, 20.568], [7.929, 10.189, 16.212], [2.675, 8.011, 14.847], [2.505, 5.965, 24.277], [6.282, 9.464, 22.892], [2.504, 2.466, 24.286], [9.043, 4.217, 24.655], [5.11, 4.285, 21.052], [1.351, 0.715, 24.71], [6.332, 5.641, 16.956], [6.054, 10.326, 11.802], [5.425, 2.408, 19.132], [7.471, 10.297, 19.305], [9.042, 0.715, 24.656], [10.314, 7.823, 21.003], [7.574, 4.628, 19.742], [8.795, 5.843, 20.554], [6.6, 0.715, 24.706], [9.856, 3.352, 17.003], [3.793, 0.718, 24.654], [1.354, 4.219, 24.712], [10.42, 7.718, 23.179], [1.116, 4.562, 19.411], [9.918, 9.492, 16.387], [10.419, 4.215, 23.186], [9.864, 7.726, 15.632], [9.01, 5.968, 22.695], [9.047, 7.719, 24.648], [3.762, 5.963, 22.695], [2.504, 9.47, 24.276], [3.76, 2.47, 22.7], [5.167, 4.212, 23.186], [10.206, 0.399, 20.813], [6.284, 5.961, 22.895], [9.928, 6.057, 14.45], [1.971, 9.232, 19.612], [8.43, 2.493, 15.071], [6.006, 0.808, 14.452], [1.147, 2.631, 18.473], [5.286, 1.118, 16.736], [0.39, 6.622, 12.847], [3.981, 6.62, 16.948], [8.587, 4.939, 15.684], [4.718, 1.034, 15.312], [10.112, 6.018, 18.936], [10.414, 0.938, 17.443], [5.28, 6.223, 19.02], [4.602, 9.751, 18.79], [8.475, 3.551, 16.183], [10.009, 9.183, 18.552], [3.273, 5.153, 16.848], [1.869, 5.25, 17.429], [1.535, 9.675, 16.367], [4.13, 4.199, 17.648], [0.514, 2.31, 17.08], [6.025, 8.107, 17.329], [7.401, 3.205, 17.181], [0.647, 1.221, 12.214], [2.475, 9.425, 15.143], [1.427, 2.328, 15.907], [7.91, 0.753, 14.631], [5.471, 6.721, 17.544], [2.185, 3.577, 14.382], [3.856, 2.138, 14.792]]}, "structure_after_r2SCAN": {"cell_angstrom": [10.5, 10.5, 30.0], "elements": "O O O O Si O Si O O O O O Si O O Si Si Si O Si Si O O O Si O Si O O Si O O O Si O O O O O Si Si O O Si O O O O O Si Si O O O O O O Si Si O Si O O O Si Si O O Si O O Si O Hf Hf O O O O O O O O O O O O Hf O O Hf Hf O O O Hf Hf O O Hf O Hf Hf O Hf Hf Hf Hf O O Hf O Hf O O O O O O O O O O Hf O O O O Hf Hf Hf Hf O O O O Hf O Hf O O Hf O O O O O O O O P O O O O P O P O O O P O O O P O Ti P Ti O", "tags": "010011110010000101000110111100010010000011101100100010111111000110101101212112222211122112221222111211121121112222121111211121222112122222212111111111111111111111111111111", "positions_angstrom": [[7.958, 3.794, 7.648], [6.28, 8.528, 9.982], [5.118, 6.359, 5.348], [9.864, 5.05, 6.097], [3.014, 9.454, 9.576], [0.968, 2.616, 9.851], [3.268, 4.29, 11.258], [8.33, 0.518, 12.778], [9.252, 0.925, 7.799], [0.346, 1.408, 5.666], [4.673, 3.587, 11.589], [6.62, 9.999, 7.662], [1.799, 3.466, 8.61], [5.679, 4.941, 7.437], [5.818, 0.955, 5.489], [0.699, 7.927, 11.917], [1.825, 1.175, 6.344], [6.115, 8.73, 11.586], [1.164, 7.209, 6.555], [4.845, 2.131, 6.04], [5.746, 4.946, 5.804], [6.425, 3.628, 9.68], [6.964, 2.458, 11.865], [1.703, 10.051, 6.349], [1.004, 1.145, 10.553], [0.866, 4.563, 14.564], [7.811, 6.396, 11.862], [6.673, 5.242, 11.689], [5.318, 7.782, 7.678], [0.31, 5.913, 7.129], [3.46, 8.271, 6.003], [4.849, 8.033, 12.319], [8.858, 8.914, 8.828], [5.643, 9.071, 8.611], [3.603, 8.043, 10.12], [2.117, 8.838, 8.428], [7.311, 4.863, 5.339], [4.976, 3.59, 5.288], [1.847, 2.175, 7.632], [2.095, 8.552, 6.83], [9.456, 7.496, 9.441], [10.43, 9.199, 12.572], [7.871, 0.653, 10.081], [9.296, 1.217, 6.17], [8.62, 5.901, 13.134], [2.959, 4.03, 9.65], [4.357, 10.012, 8.929], [9.771, 6.56, 8.154], [8.502, 6.594, 10.397], [6.4, 3.652, 8.121], [5.002, 7.804, 6.078], [8.697, 2.614, 5.594], [0.272, 7.785, 10.358], [8.28, 0.032, 5.62], [10.386, 0.174, 9.951], [10.058, 0.274, 14.593], [3.373, 5.878, 11.553], [9.028, 0.019, 9.119], [7.292, 0.9, 11.572], [2.247, 8.298, 12.099], [6.719, 10.214, 6.025], [3.318, 1.574, 5.766], [5.481, 2.404, 7.55], [2.338, 3.678, 12.459], [0.492, 0.044, 13.252], [8.514, 4.124, 6.152], [2.357, 0.214, 10.371], [6.064, 8.851, 5.4], [6.22, 3.763, 11.249], [7.341, 7.918, 12.245], [1.253, 4.799, 7.861], [3.524, 7.468, 11.608], [6.536, 2.621, 22.701], [0.963, 7.81, 19.116], [8.001, 2.619, 24.094], [2.853, 1.228, 20.017], [10.645, 4.59, 20.786], [1.283, 6.121, 22.704], [1.284, 9.626, 22.701], [1.286, 2.624, 22.711], [9.259, 9.634, 22.503], [4.047, 7.875, 24.46], [8.081, 7.745, 20.258], [2.993, 4.176, 20.172], [2.417, 6.542, 19.623], [6.853, 4.367, 24.523], [4.01, 9.636, 22.505], [1.175, 0.604, 19.208], [4.026, 10.162, 15.254], [4.046, 4.373, 24.471], [5.423, 7.87, 22.994], [8.006, 6.118, 24.093], [1.994, 10.346, 13.9], [1.608, 7.874, 24.513], [9.262, 2.622, 22.512], [5.417, 0.872, 22.993], [6.378, 4.247, 18.414], [4.802, 7.933, 20.887], [3.464, 4.833, 15.18], [10.667, 0.874, 22.996], [5.224, 0.811, 20.955], [8.923, 9.487, 20.324], [4.028, 9.794, 20.367], [6.859, 7.869, 24.519], [4.194, 6.059, 20.439], [6.409, 10.215, 17.674], [8.006, 9.623, 24.09], [4.351, 2.589, 20.385], [8.07, 10.266, 16.121], [2.775, 8.028, 14.75], [2.756, 6.121, 24.09], [6.533, 9.621, 22.704], [2.754, 2.623, 24.098], [9.293, 4.373, 24.467], [5.37, 4.444, 20.829], [1.602, 0.871, 24.522], [6.578, 5.726, 16.797], [6.077, 10.339, 11.795], [5.667, 2.525, 18.958], [7.672, 10.415, 19.142], [9.293, 0.871, 24.468], [10.577, 7.941, 20.82], [7.859, 4.755, 19.583], [9.068, 5.999, 20.364], [6.85, 0.872, 24.519], [10.019, 3.41, 16.858], [4.044, 0.874, 24.467], [1.605, 4.375, 24.525], [10.671, 7.874, 22.991], [1.372, 4.702, 19.23], [10.052, 9.569, 16.31], [10.67, 4.371, 22.999], [10.034, 7.808, 15.552], [9.26, 6.124, 22.507], [9.298, 7.875, 24.46], [4.013, 6.119, 22.507], [2.755, 9.626, 24.088], [4.011, 2.626, 22.512], [5.418, 4.368, 22.998], [10.459, 0.56, 20.665], [6.534, 6.117, 22.708], [10.079, 6.134, 14.397], [2.191, 9.378, 19.471], [8.569, 2.562, 14.934], [6.134, 0.824, 14.37], [1.364, 2.762, 18.294], [5.365, 1.171, 16.625], [0.533, 6.605, 12.764], [4.234, 6.698, 16.703], [8.748, 5.002, 15.582], [4.824, 1.059, 15.198], [10.367, 6.157, 18.744], [10.598, 1.028, 17.331], [5.496, 6.379, 18.821], [4.825, 9.765, 18.63], [8.629, 3.606, 16.056], [10.182, 9.302, 18.444], [3.506, 5.243, 16.658], [2.103, 5.377, 17.236], [1.678, 9.705, 16.282], [4.351, 4.309, 17.494], [0.686, 2.392, 16.941], [6.247, 8.209, 17.103], [7.57, 3.265, 17.068], [0.688, 1.238, 12.174], [2.595, 9.446, 15.043], [1.578, 2.368, 15.752], [8.024, 0.813, 14.536], [5.706, 6.822, 17.33], [2.306, 3.629, 14.29], [3.974, 2.147, 14.642]]}, "notes_on_the_results": {"note": "This is one small cell. Its step scatters from cell to cell by 0.6 to 1.2 V, depending on the layer, so only the mean of many is a prediction. A state's shares are as the DFT code divides it among the atoms, and another division would give other shares. In 32 of the 112 cells in the mean, cutting 3 bonds or fewer would part the two films. The other 80 have a mean shift of −0.44 ± 0.11 V."}, "run_times": ["melt and quench of 2 cells with the learned potential PET-MAD, 64 runs (171 atoms): 2,286 to 6,537 s each on 4 vCPUs (AMD EPYC, Intel Xeon).", "r²SCAN relaxation, 127 runs (171 atoms): 95 to 1,172 s each on 16 vCPUs (AMD EPYC, Intel Xeon).", "HSE06 single point, 3 runs (171 atoms): 509 to 821 s each on 16 vCPUs (AMD EPYC, Intel Xeon)."]}